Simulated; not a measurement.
{"series": "Core levels after adsorption of ammonia and the methylamines on bare Cu(111)", "what_changes": "the number of methyl groups", "about": "These values are gathered from the members' own records, and the series may have further members that aren't given here. A pair of members is compared in the methods that have both. The methods disagree on it if two put it in opposite orders, each by more than any stated margin, and it's otherwise too close to tell if one is within that margin. Signs are counted likewise. A percentage is null where the mean size is within the margin. Agreement between methods doesn't show that they're right.", "quantities": [{"quantity": "N 1s binding energy from the Fermi level, in eV", "methods_and_checks": ["Plane-wave PAW DFT in VASP 6.6.1, as the difference of total energies with and without a core hole, corrected on a surface for the hole's periodic images. Each functional takes the same structure, which r²SCAN+rVV10 in our DFT code relaxed, mostly from a learned potential's proposal. Each element's binding energies are tied to one measured line, so the functionals' agreement on their size shows little, and it's their changes between members that test them. The runs have a frozen core, and on our test molecules r²SCAN's 2p shifts of Al, Si, P and S were on average 6 to 7% larger than all-electron PySCF's, by up to 0.6 eV, and some metals' were off by as large a share or more. A small shift whose initial- and final-state parts nearly cancel can be off by a larger one. A member with unlike atoms of an element gives the sort that its note names. Unless the quantity names an element, that atom can be of another element from one member to the next, as the one that binds comes first. Outside metals each face has its own zero, its vacuum level, so a change of binding energy between faces includes that of their potentials, and spectra wouldn't show it as it stands. Members can differ in their site and coverage, and their own records have the known errors."], "members": [{"member": "NH3", "note": "1s of N in NH3, bonded to 3 H, and to Cu of the surface", "r²SCAN": 400.03, "RPBE": 400.0, "PBEsol": 399.94}, {"member": "MeNH2", "note": "1s of N in MeNH2, bonded to 2 H and C, and to Cu of the surface; its sort is unchecked against measurements", "r²SCAN": 399.88, "RPBE": 399.89, "PBEsol": 399.85}, {"member": "HNMe2", "note": "1s of N in HNMe2, bonded to H and 2 C, and to Cu of the surface; its sort is unchecked against measurements", "r²SCAN": 399.85, "RPBE": 399.89, "PBEsol": 399.88}, {"member": "NMe3", "note": "1s of N in NMe3, bonded to 3 C, and to Cu of the surface; its sort is unchecked against measurements", "r²SCAN": 399.95, "RPBE": 400.01, "PBEsol": 400.03}], "agreement": {"margin": 0.1, "all methods": {"on_each_member's_sign": {"agree": 4, "disagree": 0}, "on_each_pair's_order": {"agree": 0, "disagree": 0, "too_close_to_tell": 6}}, "RPBE against r²SCAN": {"on_each_member's_sign": {"agree": 4, "disagree": 0}, "on_each_pair's_order": {"agree": 2, "disagree": 0, "too_close_to_tell": 4}, "mean_difference": 0.02, "mean_absolute_difference_as_percent_of_the_mean_size": 0.0, "mean_absolute_difference_in_changes_between_members_as_percent_of_their_mean_size": 49.2}, "PBEsol against r²SCAN": {"on_each_member's_sign": {"agree": 4, "disagree": 0}, "on_each_pair's_order": {"agree": 0, "disagree": 0, "too_close_to_tell": 6}, "mean_difference": -0.0025, "mean_absolute_difference_as_percent_of_the_mean_size": 0.0, "mean_absolute_difference_in_changes_between_members_as_percent_of_their_mean_size": 93.4}}}, {"quantity": "shift of the named atom's line from the free molecule's, in eV", "methods_and_checks": ["Plane-wave PAW DFT in VASP 6.6.1, as the difference of total energies with and without a core hole, corrected on a surface for the hole's periodic images. Each functional takes the same structure, which r²SCAN+rVV10 in our DFT code relaxed, mostly from a learned potential's proposal. Each element's binding energies are tied to one measured line, so the functionals' agreement on their size shows little, and it's their changes between members that test them. The runs have a frozen core, and on our test molecules r²SCAN's 2p shifts of Al, Si, P and S were on average 6 to 7% larger than all-electron PySCF's, by up to 0.6 eV, and some metals' were off by as large a share or more. A small shift whose initial- and final-state parts nearly cancel can be off by a larger one. A member with unlike atoms of an element gives the sort that its note names. Unless the quantity names an element, that atom can be of another element from one member to the next, as the one that binds comes first. Outside metals each face has its own zero, its vacuum level, so a change of binding energy between faces includes that of their potentials, and spectra wouldn't show it as it stands. Members can differ in their site and coverage, and their own records have the known errors."], "members": [{"member": "NH3", "note": "1s of N in NH3, bonded to 3 H, and to Cu of the surface; counted from free NH3's N bonded to 3 H", "r²SCAN": -0.63, "RPBE": -0.92, "PBEsol": -0.65}, {"member": "MeNH2", "note": "1s of N in MeNH2, bonded to 2 H and C, and to Cu of the surface; counted from free MeNH2's N bonded to 2 H and C; its sort is unchecked against measurements", "r²SCAN": -0.37, "RPBE": -0.58, "PBEsol": -0.37}, {"member": "HNMe2", "note": "1s of N in HNMe2, bonded to H and 2 C, and to Cu of the surface; counted from free HNMe2's N bonded to H and 2 C; its sort is unchecked against measurements", "r²SCAN": -0.16, "RPBE": -0.34, "PBEsol": -0.16}, {"member": "NMe3", "note": "1s of N in NMe3, bonded to 3 C, and to Cu of the surface; counted from free NMe3's N bonded to 3 C; its sort is unchecked against measurements", "r²SCAN": 0.06, "RPBE": -0.12, "PBEsol": 0.03}], "agreement": {"margin": 0.1, "all methods": {"on_each_member's_sign": {"agree": 3, "disagree": 0, "too_close_to_tell": 1}, "on_each_pair's_order": {"agree": 6, "disagree": 0}}, "RPBE against r²SCAN": {"on_each_member's_sign": {"agree": 3, "disagree": 0, "too_close_to_tell": 1}, "on_each_pair's_order": {"agree": 6, "disagree": 0}, "mean_difference": -0.215, "mean_absolute_difference_as_percent_of_the_mean_size": 70.5, "mean_absolute_difference_in_changes_between_members_as_percent_of_their_mean_size": 15.8}, "PBEsol against r²SCAN": {"on_each_member's_sign": {"agree": 3, "disagree": 0, "too_close_to_tell": 1}, "on_each_pair's_order": {"agree": 6, "disagree": 0}, "mean_difference": -0.0125, "mean_absolute_difference_as_percent_of_the_mean_size": 4.1, "mean_absolute_difference_in_changes_between_members_as_percent_of_their_mean_size": 4.8}}}, {"quantity": "shift from the substrate's own line, of a surface atom that the species has changed, in eV", "methods_and_checks": ["Plane-wave PAW DFT in VASP 6.6.1, as the difference of total energies with and without a core hole, corrected on a surface for the hole's periodic images. Each functional takes the same structure, which r²SCAN+rVV10 in our DFT code relaxed, mostly from a learned potential's proposal. Each element's binding energies are tied to one measured line, so the functionals' agreement on their size shows little, and it's their changes between members that test them. The runs have a frozen core, and on our test molecules r²SCAN's 2p shifts of Al, Si, P and S were on average 6 to 7% larger than all-electron PySCF's, by up to 0.6 eV, and some metals' were off by as large a share or more. A small shift whose initial- and final-state parts nearly cancel can be off by a larger one. A member with unlike atoms of an element gives the sort that its note names. Unless the quantity names an element, that atom can be of another element from one member to the next, as the one that binds comes first. Outside metals each face has its own zero, its vacuum level, so a change of binding energy between faces includes that of their potentials, and spectra wouldn't show it as it stands. Members can differ in their site and coverage, and their own records have the known errors."], "members": [{"member": "NH3", "note": "2p3/2 of surface Cu bonded to 9 Cu, and to N of the species", "r²SCAN": -0.28, "RPBE": -0.28, "PBEsol": -0.27}, {"member": "MeNH2", "note": "2p3/2 of surface Cu bonded to 9 Cu, and to N of the species; its sort is unchecked against measurements", "r²SCAN": -0.3, "RPBE": -0.29, "PBEsol": -0.28}, {"member": "HNMe2", "note": "2p3/2 of surface Cu bonded to 9 Cu, and to N of the species; its sort is unchecked against measurements", "r²SCAN": -0.33, "RPBE": -0.32, "PBEsol": -0.32}, {"member": "NMe3", "note": "2p3/2 of surface Cu bonded to 9 Cu, and to N of the species; its sort is unchecked against measurements", "r²SCAN": -0.38, "RPBE": -0.38, "PBEsol": -0.38}], "agreement": {"margin": 0.1, "all methods": {"on_each_member's_sign": {"agree": 4, "disagree": 0}, "on_each_pair's_order": {"agree": 0, "disagree": 0, "too_close_to_tell": 6}}, "RPBE against r²SCAN": {"on_each_member's_sign": {"agree": 4, "disagree": 0}, "on_each_pair's_order": {"agree": 0, "disagree": 0, "too_close_to_tell": 6}, "mean_difference": 0.005, "mean_absolute_difference_as_percent_of_the_mean_size": 1.6, "mean_absolute_difference_in_changes_between_members_as_percent_of_their_mean_size": null}, "PBEsol against r²SCAN": {"on_each_member's_sign": {"agree": 4, "disagree": 0}, "on_each_pair's_order": {"agree": 0, "disagree": 0, "too_close_to_tell": 6}, "mean_difference": 0.01, "mean_absolute_difference_as_percent_of_the_mean_size": 3.1, "mean_absolute_difference_in_changes_between_members_as_percent_of_their_mean_size": null}}}, {"quantity": "C 1s binding energy from the Fermi level, in eV", "methods_and_checks": ["Plane-wave PAW DFT in VASP 6.6.1, as the difference of total energies with and without a core hole, corrected on a surface for the hole's periodic images. Each functional takes the same structure, which r²SCAN+rVV10 in our DFT code relaxed, mostly from a learned potential's proposal. Each element's binding energies are tied to one measured line, so the functionals' agreement on their size shows little, and it's their changes between members that test them. The runs have a frozen core, and on our test molecules r²SCAN's 2p shifts of Al, Si, P and S were on average 6 to 7% larger than all-electron PySCF's, by up to 0.6 eV, and some metals' were off by as large a share or more. A small shift whose initial- and final-state parts nearly cancel can be off by a larger one. A member with unlike atoms of an element gives the sort that its note names. Unless the quantity names an element, that atom can be of another element from one member to the next, as the one that binds comes first. Outside metals each face has its own zero, its vacuum level, so a change of binding energy between faces includes that of their potentials, and spectra wouldn't show it as it stands. Members can differ in their site and coverage, and their own records have the known errors."], "members": [{"member": "MeNH2", "note": "1s of C in MeNH2, bonded to 3 H and N; its sort is unchecked against measurements", "r²SCAN": 286.0, "RPBE": 285.99, "PBEsol": 285.87}, {"member": "HNMe2", "note": "1s of C in HNMe2, bonded to 3 H and N; its sort is unchecked against measurements", "r²SCAN": 285.82, "RPBE": 285.82, "PBEsol": 285.7}, {"member": "NMe3", "note": "1s of C in NMe3, bonded to 3 H and N; its sort is unchecked against measurements", "r²SCAN": 285.7, "RPBE": 285.7, "PBEsol": 285.58}], "agreement": {"margin": 0.1, "all methods": {"on_each_member's_sign": {"agree": 3, "disagree": 0}, "on_each_pair's_order": {"agree": 3, "disagree": 0}}, "RPBE against r²SCAN": {"on_each_member's_sign": {"agree": 3, "disagree": 0}, "on_each_pair's_order": {"agree": 3, "disagree": 0}, "mean_difference": -0.00333, "mean_absolute_difference_as_percent_of_the_mean_size": 0.0, "mean_absolute_difference_in_changes_between_members_as_percent_of_their_mean_size": 3.3}, "PBEsol against r²SCAN": {"on_each_member's_sign": {"agree": 3, "disagree": 0}, "on_each_pair's_order": {"agree": 3, "disagree": 0}, "mean_difference": -0.123, "mean_absolute_difference_as_percent_of_the_mean_size": 0.0, "mean_absolute_difference_in_changes_between_members_as_percent_of_their_mean_size": 3.3}}}]}